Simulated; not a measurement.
{"material": "amorphous Si₆₅Ge₁₅B₁₁La₉ oxide", "nominal_atomic_percent": {"B": 3.79, "Ge": 5.17, "La": 3.1, "O": 65.52, "Si": 22.41}, "how_its_cells_were_made": "The learned potential PET-MAD-S 1.6 cooled 6 melts of about 100 atoms (starting temperature 3700 to 4500 K) at 100 to 120 K/ps, with its pressure corrected to DFT's, to 45% of their starting temperature, and then to 300 K in a few ps. VASP, in r²SCAN+rVV10 without spin, then relaxed each glass's atoms and volume at 0 K. Springs kept the hot anions from pairing. So fast a quench leaves more disorder than a real glass has, and the composition may really crystallise or unmix.", "cell": "Number 5 of 6. One cell's values scatter about the glass's.", "atoms_in_the_cell": {"B": 4, "Ge": 6, "La": 2, "O": 67, "Si": 23}, "structure": {"method": "A learned potential's quench, last relaxed in r²SCAN+rVV10 by our DFT code.", "cubic_cell_side_angstrom": 11.504, "positions_angstrom": {"B": [[11.12, 11.26, 9.38], [9.05, 3.61, 7.88], [10.06, 4.81, 1.38], [10.91, 3.94, 3.55]], "Ge": [[8.45, 10.24, 8.8], [3.34, 1.96, 3.48], [11.0, 5.38, 8.89], [7.34, 0.99, 10.88], [1.85, 3.73, 10.4], [11.3, 3.89, 6.28]], "La": [[3.26, 8.47, 3.12], [4.86, 10.13, 6.35]], "O": [[6.38, 1.97, 9.8], [7.78, 3.16, 7.98], [9.46, 4.55, 8.8], [2.83, 7.51, 1.13], [4.77, 1.15, 2.91], [3.39, 3.62, 2.9], [7.45, 8.27, 3.46], [8.92, 1.54, 11.43], [1.87, 8.37, 7.5], [5.08, 9.86, 10.95], [11.37, 0.58, 4.15], [11.08, 1.24, 1.54], [10.55, 7.03, 9.18], [3.23, 4.41, 9.64], [10.98, 5.8, 1.16], [7.37, 9.23, 0.79], [3.18, 3.84, 7.02], [8.35, 6.65, 10.64], [0.41, 4.68, 10.18], [9.21, 4.46, 0.37], [1.0, 2.65, 6.16], [7.55, 10.76, 7.41], [3.77, 0.27, 0.65], [9.86, 3.12, 6.9], [0.31, 10.29, 6.16], [0.33, 5.18, 7.36], [7.07, 4.41, 10.29], [11.01, 0.11, 10.69], [4.65, 2.68, 0.77], [7.01, 5.51, 1.15], [10.09, 10.82, 8.6], [9.85, 7.15, 4.36], [1.99, 1.1, 2.77], [3.38, 11.47, 9.62], [3.39, 1.89, 5.2], [7.61, 10.95, 10.14], [2.6, 7.56, 9.88], [0.47, 7.65, 2.73], [6.42, 0.72, 0.83], [4.36, 5.22, 0.98], [0.37, 3.0, 3.34], [2.76, 1.25, 7.56], [9.99, 4.2, 2.58], [8.33, 8.49, 8.64], [2.18, 3.72, 0.59], [5.54, 7.47, 0.36], [7.2, 6.62, 5.12], [10.7, 9.6, 3.94], [0.52, 7.94, 0.06], [3.65, 6.27, 7.85], [9.48, 10.73, 1.17], [8.54, 8.89, 5.81], [9.54, 8.99, 10.72], [9.74, 8.1, 1.54], [9.36, 11.3, 5.52], [4.99, 8.22, 4.83], [2.4, 9.74, 11.32], [5.36, 6.6, 2.91], [10.85, 4.59, 4.76], [1.63, 2.1, 9.82], [0.84, 11.37, 8.78], [2.74, 9.72, 5.32], [4.97, 9.42, 2.05], [0.82, 7.91, 5.2], [6.66, 10.7, 5.08], [4.36, 8.8, 8.1], [5.39, 4.12, 8.32]], "Si": [[8.96, 9.27, 0.73], [3.17, 7.78, 8.35], [4.94, 1.17, 1.28], [1.46, 9.12, 6.12], [2.57, 2.45, 6.49], [8.38, 7.72, 4.72], [3.88, 4.71, 8.19], [6.63, 3.44, 9.1], [6.16, 7.42, 4.08], [7.92, 5.26, 11.34], [5.76, 9.05, 0.71], [11.19, 7.38, 1.31], [2.14, 0.8, 9.0], [5.56, 6.2, 1.33], [10.11, 0.54, 0.46], [10.81, 10.84, 4.99], [2.14, 8.12, 11.33], [9.19, 7.71, 9.77], [3.64, 3.83, 1.3], [0.41, 1.45, 2.91], [11.16, 8.06, 4.08], [8.02, 10.46, 5.85], [3.67, 10.66, 11.0]]}}, "density": {"method": "The volume that VASP's r²SCAN+rVV10 gave after the learned potential's quench.", "known_error": "It was 4% from the measured density (root mean square) in 45 oxide glasses and dense films.", "g_per_cm3": 2.7}, "thermal_conductivity": {"method": "Calculated by the harmonic theory of Allen and Feldman, in r²SCAN+rVV10 without spin, by our plane-wave PAW DFT code. That relaxed the cell's atoms again at its volume, to 0.003 eV/Å, and found its force constants by perturbation theory, at 500 eV and Γ. They were interpolated to 4×4×4 wavevectors, with the long-ranged forces of the Born charges. A mode's diffusivity sums its couplings to the others by the heat flux, and we gave that sum's delta function a Gaussian's standard deviation of 1.4 meV, which is four spacings of the lower half of the modes. The modes have Bose–Einstein statistics, and the structure is frozen at every temperature. Anharmonicity, the long free paths of sound waves, any electrons' heat and a film's interfaces are left out.", "known_error": "It usually reads low, and it failed its check on films. For about 55 bulk oxide glasses at room temperature, it gave a median 0.8 of the measured value, and 0.65 to 1.1 for eight in ten. About a quarter of those were measured as diffusivities, which we multiplied by our own heat capacities. For 19 oxide and nitride films the median was 0.8 too, but that range was 0.5 to 1.6, and it predicted the changes between one laboratory's films no better than assuming none. In–Zn and In–Ga–Zn oxides read 0.45 to 0.75, and no oxide of Hf or Zr could be checked. Other temperatures are nearly unchecked, and the cold values can be much lower still, as Si₃N₄'s was at 100 K.", "cautions": ["Some of these results are doubtful; see the notes after them."], "at_300_k_w_per_m_k": 0.675, "along_x_y_and_z_at_300_k_w_per_m_k": [0.707, 0.627, 0.691], "by_temperature_w_per_m_k": {"100 K": 0.384, "150 K": 0.498, "200 K": 0.576, "250 K": 0.632, "300 K": 0.675, "400 K": 0.735, "500 K": 0.774, "600 K": 0.8}, "notes_on_the_results": {"cautions": ["In this cell, some interpolated modes away from Γ are imaginary, and are left out."]}}, "dielectric_response": {"method": "Perturbation theory in r²SCAN+rVV10 by our DFT code, on a shifted 2×2×2 mesh, with the ions' part from the harmonic modes at Γ. One soft mode can dominate that part in a cell.", "known_error": "These weren't themselves checked against measurements. In 356 oxide cells both constants were a median 2% above those of a method in VASP, whose static constant erred by about 25% against measured oxides. That one was 1.6 to 1.8 times too high for five of nine films with much La or Zr, and only 0.4 to 0.6 of the four highest measured constants, those of Nb₂O₅, SrTa₂O₆, LaLuO₃ and a bismuth borate.", "electronic_dielectric_constant": 2.31, "static_dielectric_constant": 4.8, "mean_born_charges_e": {"B": 2.26, "Ge": 3.2, "La": 3.63, "O": -1.64, "Si": 3.22}}, "run_times": ["r²SCAN+rVV10 relaxation, perturbation theory with a field and Allen–Feldman sums in our DFT code (102 atoms): 574 s on 16 vCPUs (AMD EPYC)."]}